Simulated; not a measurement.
{"formula": "LiMgPO4", "space_group": "Pnma", "property": "phonon spectrum", "method": {"name": "harmonic phonons by finite displacements in r²SCAN", "program": "The DFT code for the forces and phonopy 4.13 for the interpolation, with our own scripts for the force constants and sums", "known_error": "In our tests of r²SCAN on insulators without moments, the highest optical frequency at Γ, without any longitudinal shift, was typically 1.3% from the measured one (91 crystals) and the entropy at 298 K 1.2% (62), with nine in ten within about 6 and 4%, but one soft polar mode was 30% too low."}, "notes": ["The force constants are from frozen waves at 8 distinct wavevectors, on a superlattice that is at least 9 Å across.", "The LO–TO splitting is from Born charges and ε∞ found by perturbation theory with r²SCAN.", "The optical frequencies at Γ are without the shift of the longitudinal modes.", "On a superlattice under 10 Å across the displacements may be off by 5% or more, since it has few of the long waves on which they rest.", "The sums over the modes are given whether or not the crystal survives to each temperature, and leave out anharmonicity and thermal expansion.", "An instability between the calculated wavevectors could be missed, as could a weak one to a uniform strain.", "The Debye temperature is that of a Debye spectrum with the same mean frequency, and can lie far from the usual one, which rests on the sound waves.", "The dispersion's lines are in the reciprocal axes of the conventional cell, and run from Γ up to the wave that doubles the primitive cell. A point with * is interpolated, which is least sure for the lowest branches, and can make a real mode imaginary. At ζ = 0 the longitudinal modes have their shift for that direction. On a superlattice under 10 Å across, a low mode with * can be off by half or more, as one was in our test of HfVGe.", "Wavevectors q are in the reciprocal axes of the conventional cell.", "The remaining notes are on the crystal's structure and ground state.", "The gap in r²SCAN is typically 20 to 30% too narrow, by our tests."], "structure": {"cell": {"a": 10.118, "b": 5.891, "c": 4.679}, "sites": [["Li", "4a", 0, 0, 0], ["Mg", "4c", 0.2226, 0.25, 0.4821], ["P", "4c", 0.4057, 0.25, 0.9165], ["O", "4c", 0.0478, 0.25, 0.7012], ["O", "4c", 0.3996, 0.25, 0.242], ["O", "8d", 0.1658, 0.5432, 0.2791]], "relaxed_in": "r²SCAN", "starting_structure": "a measured one from the Crystallography Open Database"}, "values": {"has_imaginary_modes": false, "highest_frequency_cm-1": 1191, "optical_frequencies_at_gamma_cm-1": [122, 127, 142, 162, 174, 189, 192, 203, 205, 206, 208, 222, 222, 224, 225, 241, 242, 246, 258, 269, 270, 271, 272, 272, 274, 282, 288, 307, 309, 319, 329, 344, 345, 349, 349, 361, 370, 382, 386, 395, 409, 423, 423, 424, 449, 455, 459, 460, 472, 479, 492, 503, 510, 545, 555, 583, 587, 588, 594, 600, 620, 639, 645, 653, 664, 948, 949, 952, 956, 969, 976, 1015, 1024, 1025, 1041, 1047, 1077, 1081, 1090, 1109, 1152], "highest_longitudinal_frequency_at_gamma_cm-1": 1191, "frequencies_at_zone_boundary_cm-1": {"q = (1/2, 0, 0)": [75, 75, 75, 75, 121, 121, 163, 163, 200, 200, 203, 203, 206, 206, 212, 212, 230, 230, 241, 241, 244, 244, 269, 269, 269, 269, 286, 286, 303, 303, 316, 316, 319, 319, 335, 335, 350, 350, 371, 371, 379, 379, 423, 423, 433, 433, 444, 444, 459, 459, 466, 466, 496, 496, 508, 508, 550, 550, 588, 588, 597, 597, 611, 611, 640, 640, 664, 664, 949, 949, 954, 954, 972, 972, 1020, 1020, 1032, 1032, 1079, 1079, 1097, 1097, 1153, 1153], "q = (0, 1/2, 0)": [119, 119, 128, 128, 151, 151, 156, 156, 189, 189, 195, 195, 216, 216, 226, 226, 227, 227, 248, 248, 261, 261, 262, 262, 280, 280, 298, 298, 314, 314, 319, 319, 321, 321, 332, 332, 334, 334, 347, 347, 372, 372, 376, 376, 439, 439, 455, 455, 473, 473, 480, 480, 483, 483, 489, 489, 562, 562, 579, 579, 599, 599, 607, 607, 650, 650, 653, 653, 949, 949, 951, 951, 990, 990, 1021, 1021, 1070, 1070, 1076, 1076, 1095, 1095, 1111, 1111], "q = (0, 0, 1/2)": [124, 124, 155, 155, 157, 157, 179, 179, 188, 188, 202, 202, 211, 211, 219, 219, 233, 233, 241, 241, 242, 242, 249, 249, 258, 258, 272, 272, 281, 281, 300, 300, 310, 310, 325, 325, 343, 343, 363, 363, 376, 376, 389, 389, 421, 421, 453, 453, 478, 478, 483, 483, 491, 491, 530, 530, 540, 540, 579, 579, 597, 597, 601, 601, 636, 636, 662, 662, 951, 951, 957, 957, 988, 988, 1000, 1000, 1035, 1035, 1068, 1068, 1123, 1123, 1168, 1168], "q = (1/2, 0, 1/2)": [127, 127, 151, 151, 156, 156, 174, 174, 185, 185, 210, 210, 211, 211, 230, 230, 232, 232, 243, 243, 246, 246, 253, 253, 253, 253, 256, 256, 280, 280, 290, 290, 327, 327, 345, 345, 352, 352, 357, 357, 362, 362, 377, 377, 421, 421, 453, 453, 464, 464, 482, 482, 517, 517, 520, 520, 540, 540, 579, 579, 598, 598, 601, 601, 635, 635, 661, 661, 950, 950, 957, 957, 988, 988, 1000, 1000, 1051, 1051, 1053, 1053, 1122, 1122, 1169, 1169], "q = (1/2, 1/2, 0)": [132, 132, 132, 132, 141, 141, 141, 141, 204, 204, 204, 204, 211, 211, 211, 211, 243, 243, 243, 243, 264, 264, 264, 264, 280, 280, 280, 280, 309, 309, 309, 309, 328, 328, 328, 328, 350, 350, 350, 350, 374, 374, 374, 374, 445, 445, 445, 445, 480, 480, 480, 480, 486, 486, 486, 486, 570, 570, 570, 570, 603, 603, 603, 603, 652, 652, 652, 652, 950, 950, 950, 950, 1002, 1002, 1002, 1002, 1076, 1076, 1076, 1076, 1103, 1103, 1103, 1103], "q = (1/2, 1/2, 1/2)": [164, 164, 164, 164, 186, 186, 186, 186, 198, 198, 198, 198, 215, 215, 215, 215, 239, 239, 239, 239, 256, 256, 256, 256, 267, 267, 267, 267, 288, 288, 288, 288, 323, 323, 323, 323, 348, 348, 348, 348, 362, 362, 362, 362, 441, 441, 441, 441, 472, 472, 472, 472, 502, 502, 502, 502, 570, 570, 570, 570, 597, 597, 597, 597, 644, 644, 644, 644, 952, 952, 952, 952, 1014, 1014, 1014, 1014, 1047, 1047, 1047, 1047, 1138, 1138, 1138, 1138], "q = (0, 1/2, 1/2)": [165, 165, 170, 170, 184, 184, 191, 191, 192, 192, 201, 201, 213, 213, 220, 220, 225, 225, 245, 245, 253, 253, 256, 256, 269, 269, 277, 277, 277, 277, 291, 291, 314, 314, 325, 325, 329, 329, 352, 352, 361, 361, 387, 387, 440, 440, 441, 441, 473, 473, 473, 473, 499, 499, 501, 501, 566, 566, 576, 576, 592, 592, 601, 601, 645, 645, 645, 645, 951, 951, 954, 954, 1007, 1007, 1017, 1017, 1035, 1035, 1063, 1063, 1134, 1134, 1141, 1141]}, "dispersion_cm-1": {"(ζ, 0, 0)": {"ζ = 0": [0, 0, 0, 122, 127, 142, 163, 174, 189, 192, 203, 205, 206, 208, 222, 223, 224, 225, 241, 242, 246, 261, 269, 271, 272, 272, 274, 282, 288, 293, 307, 309, 327, 329, 345, 349, 349, 350, 361, 370, 381, 386, 409, 423, 423, 424, 449, 455, 459, 460, 463, 472, 492, 498, 503, 520, 545, 555, 587, 588, 594, 600, 602, 620, 639, 645, 653, 671, 949, 949, 952, 956, 969, 976, 1015, 1024, 1025, 1041, 1077, 1081, 1090, 1104, 1152, 1154], "ζ = 1/4*": [39, 39, 62, 105, 110, 152, 167, 171, 178, 195, 204, 205, 207, 207, 213, 224, 225, 231, 240, 243, 247, 252, 258, 268, 271, 276, 283, 288, 290, 300, 309, 311, 324, 325, 337, 345, 346, 356, 362, 374, 378, 381, 422, 423, 424, 426, 442, 457, 459, 459, 460, 470, 493, 498, 504, 516, 546, 553, 587, 588, 595, 599, 605, 617, 639, 643, 657, 669, 949, 949, 952, 955, 970, 975, 1016, 1023, 1027, 1038, 1078, 1080, 1092, 1102, 1152, 1153], "ζ = 1/2": [75, 75, 75, 75, 121, 121, 163, 163, 200, 200, 203, 203, 206, 206, 212, 212, 230, 230, 241, 241, 244, 244, 269, 269, 269, 269, 286, 286, 303, 303, 316, 316, 319, 319, 335, 335, 350, 350, 371, 371, 379, 379, 423, 423, 433, 433, 444, 444, 459, 459, 466, 466, 496, 496, 508, 508, 550, 550, 588, 588, 597, 597, 611, 611, 640, 640, 664, 664, 949, 949, 954, 954, 972, 972, 1020, 1020, 1032, 1032, 1079, 1079, 1097, 1097, 1153, 1153]}, "(0, ζ, 0)": {"ζ = 0": [0, 0, 0, 122, 127, 142, 162, 174, 189, 192, 203, 206, 208, 218, 223, 224, 225, 226, 242, 245, 246, 258, 269, 270, 271, 272, 272, 274, 282, 307, 309, 309, 319, 329, 344, 345, 349, 349, 361, 381, 382, 386, 395, 409, 423, 424, 449, 453, 455, 459, 460, 479, 492, 503, 505, 510, 555, 579, 583, 587, 588, 594, 600, 620, 639, 645, 653, 664, 948, 949, 952, 956, 976, 1015, 1024, 1025, 1041, 1047, 1077, 1081, 1090, 1091, 1109, 1152], "ζ = 1/4*": [59, 67, 107, 133, 136, 160, 162, 172, 175, 184, 190, 197, 219, 222, 224, 225, 230, 244, 245, 246, 252, 253, 259, 266, 267, 281, 284, 286, 292, 307, 311, 315, 317, 329, 335, 343, 344, 346, 353, 369, 376, 379, 386, 388, 429, 448, 452, 453, 455, 466, 468, 480, 486, 495, 498, 503, 550, 578, 581, 582, 593, 599, 600, 616, 644, 646, 653, 661, 948, 948, 951, 955, 982, 1001, 1022, 1023, 1055, 1063, 1077, 1079, 1090, 1091, 1105, 1138], "ζ = 1/2": [119, 119, 128, 128, 151, 151, 156, 156, 189, 189, 195, 195, 216, 216, 226, 226, 227, 227, 248, 248, 261, 261, 262, 262, 280, 280, 298, 298, 314, 314, 319, 319, 321, 321, 332, 332, 334, 334, 347, 347, 372, 372, 376, 376, 439, 439, 455, 455, 473, 473, 480, 480, 483, 483, 489, 489, 562, 562, 579, 579, 599, 599, 607, 607, 650, 650, 653, 653, 949, 949, 951, 951, 990, 990, 1021, 1021, 1070, 1070, 1076, 1076, 1095, 1095, 1111, 1111]}, "(0, 0, ζ)": {"ζ = 0": [0, 0, 0, 122, 127, 142, 162, 174, 189, 192, 203, 205, 206, 208, 222, 223, 224, 225, 241, 242, 246, 258, 269, 270, 271, 272, 274, 278, 282, 288, 307, 317, 319, 344, 345, 349, 349, 349, 361, 370, 381, 395, 409, 423, 423, 424, 449, 450, 455, 459, 460, 472, 479, 493, 510, 545, 555, 560, 583, 588, 588, 594, 600, 620, 639, 653, 664, 671, 948, 949, 952, 956, 969, 976, 1015, 1024, 1025, 1041, 1047, 1077, 1090, 1109, 1142, 1191], "ζ = 1/4*": [73, 84, 129, 141, 147, 151, 168, 169, 192, 197, 198, 205, 214, 219, 219, 222, 223, 224, 228, 242, 243, 249, 255, 260, 266, 269, 272, 278, 281, 282, 301, 310, 323, 324, 337, 340, 342, 349, 352, 364, 373, 390, 403, 420, 422, 422, 442, 449, 463, 470, 473, 478, 481, 496, 518, 543, 543, 548, 579, 583, 596, 598, 601, 609, 634, 648, 657, 671, 950, 950, 954, 957, 974, 983, 1006, 1016, 1028, 1043, 1046, 1087, 1105, 1126, 1136, 1185], "ζ = 1/2": [124, 124, 155, 155, 157, 157, 179, 179, 188, 188, 202, 202, 211, 211, 219, 219, 233, 233, 241, 241, 242, 242, 249, 249, 258, 258, 272, 272, 281, 281, 300, 300, 310, 310, 325, 325, 343, 343, 363, 363, 376, 376, 389, 389, 421, 421, 453, 453, 478, 478, 483, 483, 491, 491, 530, 530, 540, 540, 579, 579, 597, 597, 601, 601, 636, 636, 662, 662, 951, 951, 957, 957, 988, 988, 1000, 1000, 1035, 1035, 1068, 1068, 1123, 1123, 1168, 1168]}}, "density_of_states": {"bin_width_cm-1": 100, "percent_of_modes": [1, 12, 24, 16, 13, 9, 7, 0, 0, 6, 8, 4]}, "mean_frequency_cm-1": 485, "mean_frequency_by_element_cm-1": {"Li": 335, "Mg": 318, "P": 652, "O": 523}, "debye_temperature_of_the_mean_frequency_K": 931, "widest_gap_cm-1": 276, "branch_groups": [{"branches": 64, "range_cm-1": [0, 619], "kinetic_energy_percent": {"O": 53, "Li": 18, "Mg": 18}}, {"branches": 4, "range_cm-1": [633, 672], "kinetic_energy_percent": {"O": 78, "P": 17}}, {"branches": 4, "range_cm-1": [948, 958], "kinetic_energy_percent": {"O": 98}}, {"branches": 12, "range_cm-1": [969, 1191], "kinetic_energy_percent": {"O": 57, "P": 42}}], "zero_point_energy_meV_per_atom": 90.3, "vibrational_free_energy_meV_per_atom": {"50 K": 90, "100 K": 90, "200 K": 84, "298 K": 73, "600 K": 6, "1000 K": -135}, "vibrational_entropy_J_per_K_mol_atoms": {"50 K": 0.3, "100 K": 2.3, "200 K": 8.4, "298 K": 14.1, "600 K": 27.7, "1000 K": 39.3}, "isochoric_heat_capacity_J_per_K_mol_atoms": {"50 K": 1.1, "100 K": 5.3, "200 K": 12.4, "298 K": 16.4, "600 K": 21.7, "1000 K": 23.6}, "isochoric_specific_heat_at_298_K_J_per_g_K": 0.912, "mean_on_site_force_constant_N_per_m": {"Li": 53, "Mg": 162, "P": 1049, "O": 347}, "rms_displacement_along_one_axis_at_298_K_Å": {"Li": 0.125, "Mg": 0.074, "P": 0.062, "O": 0.079}, "rms_displacement_along_one_axis_at_0_K_Å": {"Li": 0.091, "Mg": 0.05, "P": 0.039, "O": 0.055}, "rms_displacement_by_axis_at_298_K_Å": {"Li": {"a": 0.134, "b": 0.12, "c": 0.12}, "Mg": {"a": 0.071, "b": 0.075, "c": 0.076}, "P": {"a": 0.063, "b": 0.065, "c": 0.059}, "O": {"a": 0.081, "b": 0.082, "c": 0.075}}}, "ground_state": {"method": "r²SCAN", "program": "dft", "energy_above_hull_meV_per_atom": 0, "magnetic_order": "none"}, "notes_on_the_results": {"notes": ["The zone's boundary is listed only where a wave doubles the cell. The softest mode there has 50% of its kinetic energy on O, 25% on P and 18% on Mg, and moves the atoms mostly along b."]}, "run_times": {"this_property": ["r²SCAN single point, 31 runs (28 atoms, 32 k-points): 12 to 19 s each on 4 vCPUs (AMD EPYC), summing to 8.8 min.", "r²SCAN single point, 84 runs (56 atoms, 16 k-points): 10 to 18 s each on 16 vCPUs (AMD EPYC), summing to 18 min.", "r²SCAN DFPT permittivity and Born charges with their ground state (28 atoms, 36 k-points, further k-points of its own for the field's response): 14 s on 16 vCPUs (AMD EPYC).", "phonopy, phonon spectrum and thermal properties from given force constants (28 atoms): 6 s on 4 vCPUs (AMD EPYC).", "phonopy, phonon density of states from given force constants (28 atoms): 3 s on 4 vCPUs (AMD EPYC).", "phonopy, phonon dispersion from given force constants (28 atoms): 2 s on 4 vCPUs (AMD EPYC).", "Together these used 5.6 vCPU-hours."]}}